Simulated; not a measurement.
{"material": "amorphous Ge₃₂Te₅₀Se₁₃S₅", "nominal_atomic_percent": {"Ge": 32.0, "S": 5.0, "Se": 13.0, "Te": 50.0}, "how_its_cells_were_made": "A learned potential (a NEP) cooled 6 melts of about 100 atoms (starting temperature 1200 K) at 0.7 K/ps, under 0.3 GPa, and another, PET-MAD, annealed them. VASP, in r²SCAN+rVV10 without spin, then relaxed each glass's atoms and volume at 0 K. The melts were cooled under a load, which was chosen to bring six trial glasses near their measured densities. So fast a quench leaves more disorder than a real glass has, and the composition may really crystallise or unmix.", "cell": "Number 5 of 6. One cell's values scatter about the glass's.", "atoms_in_the_cell": {"Ge": 32, "S": 5, "Se": 13, "Te": 50}, "structure": {"method": "A learned potential's quench, last relaxed in r²SCAN+rVV10 by our DFT code.", "cubic_cell_side_angstrom": 14.893, "positions_angstrom": {"Ge": [[3.38, 9.49, 4.9], [12.47, 4.32, 5.37], [4.27, 4.29, 0.59], [0.93, 14.72, 9.45], [14.63, 7.45, 8.72], [1.04, 4.66, 6.19], [1.96, 12.48, 6.86], [10.11, 5.82, 11.44], [7.34, 10.97, 2.8], [0.06, 4.92, 11.85], [5.64, 11.08, 14.45], [9.21, 1.33, 7.59], [13.36, 8.55, 13.64], [3.47, 7.3, 7.81], [4.76, 4.59, 6.33], [7.08, 1.88, 4.38], [14.88, 2.27, 3.68], [12.51, 13.05, 10.7], [14.27, 10.64, 1.78], [1.69, 10.21, 14.22], [6.07, 7.81, 1.81], [6.55, 11.99, 9.56], [9.47, 12.53, 7.93], [6.9, 4.11, 12.8], [5.7, 2.26, 0.76], [2.43, 2.02, 13.57], [10.42, 9.09, 3.0], [3.27, 2.63, 3.75], [10.0, 9.39, 10.85], [10.14, 12.46, 4.21], [1.69, 8.67, 12.28], [10.76, 1.97, 4.08]], "S": [[1.88, 6.57, 9.15], [7.93, 12.78, 3.95], [2.21, 3.36, 0.46], [8.77, 1.61, 2.98], [5.59, 11.84, 1.66]], "Se": [[1.7, 0.64, 3.55], [9.05, 10.17, 1.35], [4.78, 5.12, 13.3], [4.0, 9.55, 7.36], [10.68, 10.3, 5.01], [1.05, 4.37, 3.66], [7.84, 6.18, 12.08], [13.75, 5.44, 9.91], [3.07, 6.31, 5.62], [10.53, 7.38, 9.67], [14.37, 11.21, 14.28], [7.09, 0.73, 6.42], [13.7, 2.27, 5.78]], "Te": [[3.31, 12.19, 4.71], [5.6, 5.93, 8.41], [6.55, 4.43, 4.42], [8.22, 6.3, 1.44], [0.67, 0.11, 13.96], [6.5, 8.97, 4.19], [11.65, 6.13, 13.56], [7.56, 11.01, 7.24], [2.32, 13.81, 0.9], [0.0, 10.77, 7.28], [1.17, 6.5, 13.62], [4.07, 8.93, 11.34], [13.73, 6.55, 5.8], [0.61, 9.18, 5.13], [0.16, 12.4, 10.37], [8.08, 2.96, 14.84], [12.05, 0.36, 9.43], [8.47, 14.06, 9.73], [7.43, 9.82, 11.02], [13.38, 2.05, 1.64], [14.34, 1.64, 10.54], [10.99, 13.87, 6.21], [8.4, 13.96, 0.42], [3.43, 12.2, 9.06], [3.46, 14.84, 9.99], [3.33, 12.24, 13.58], [7.79, 11.99, 13.29], [0.81, 14.8, 6.85], [9.58, 6.71, 3.74], [9.95, 0.43, 13.49], [5.36, 0.63, 2.8], [2.07, 3.24, 11.26], [11.89, 13.31, 13.22], [6.46, 2.28, 10.98], [10.55, 3.36, 10.74], [5.11, 8.54, 14.2], [12.99, 3.65, 13.12], [9.97, 3.73, 6.1], [8.2, 3.52, 9.16], [11.43, 13.26, 2.1], [4.85, 0.96, 13.53], [14.29, 9.15, 11.11], [12.72, 8.52, 1.95], [11.39, 11.02, 9.19], [13.87, 12.69, 3.3], [1.74, 9.55, 1.85], [10.74, 9.31, 13.33], [3.38, 2.41, 6.52], [3.92, 6.24, 2.23], [11.84, 4.17, 2.65]]}}, "density": {"method": "The volume that VASP's r²SCAN+rVV10 gave after the learned potential's quench.", "known_error": "It was about 4% under the measured density in 32 chalcogenide glasses and films.", "g_per_cm3": 4.97}, "thermal_conductivity": {"method": "Calculated by the harmonic theory of Allen and Feldman, in r²SCAN+rVV10 without spin, by our plane-wave PAW DFT code. That relaxed the cell's atoms again at its volume, to 0.003 eV/Å, and found its force constants by perturbation theory, at 300 eV and Γ. They were interpolated to 4×4×4 wavevectors, with the long-ranged forces of the Born charges. A mode's diffusivity sums its couplings to the others by the heat flux, and we gave that sum's delta function a Gaussian's standard deviation of 0.33 meV, which is four spacings of the lower half of the modes. The modes have Bose–Einstein statistics, and the structure is frozen at every temperature. Anharmonicity, the long free paths of sound waves, any electrons' heat and a film's interfaces are left out.", "known_error": "It usually reads low, and it failed its check on changes. For about 35 chalcogenide glasses and films at room temperature, it gave a median of about 0.75 of the measured value, and 0.6 to 1.15 for eight in ten. Most bulk selenides read about 0.7, as did Ge₂Sb₂Te₅, the best-measured film, while one laboratory's films and two Te-rich glasses mostly read high. It followed the changes among bulk Ge–Ga–Se glasses, but among like tellurides it did worse than assuming none. Other temperatures are unchecked, and many such glasses soften or crystallise below 600 K.", "cautions": ["Some of these results are doubtful; see the notes after them."], "at_300_k_w_per_m_k": 0.125, "along_x_y_and_z_at_300_k_w_per_m_k": [0.131, 0.13, 0.115], "by_temperature_w_per_m_k": {"100 K": 0.117, "150 K": 0.122, "200 K": 0.124, "250 K": 0.125, "300 K": 0.125, "400 K": 0.126, "500 K": 0.126, "600 K": 0.126}, "notes_on_the_results": {"cautions": ["In this cell, some interpolated modes away from Γ are imaginary, and are left out."]}}, "dielectric_response": {"method": "Perturbation theory in r²SCAN+rVV10 by our DFT code, on one shifted k-point, with the ions' part from the harmonic modes at Γ. One soft mode can dominate that part in a cell.", "known_error": "These weren't checked against measurements, and defect levels in a quenched cell's gap can inflate them. In 99 chalcogenide cells the electronic constant was a median 6% above that of a method in VASP, and the static one 9%. In this cell, the program warned that the k-points may be too few for this response.", "electronic_dielectric_constant": 12.2, "static_dielectric_constant": 25.3, "mean_born_charges_e": {"Ge": 2.36, "S": -2.08, "Se": -1.84, "Te": -0.82}}, "run_times": ["r²SCAN+rVV10 relaxation, perturbation theory with a field and Allen–Feldman sums in our DFT code (100 atoms): 2,682 s on 16 vCPUs (AMD EPYC)."]}